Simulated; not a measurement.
{"material": "amorphous SiO₂/largely crystalline HfO₂ with an oxide layer of 50% Lu and 50% Nb", "family": "dipole layers between amorphous silica and largely crystalline hafnia", "design": {"dopant": "Nb", "codopant": "Lu", "share": 50}, "added_cations_1e14_per_cm2": {"Lu": 3.63, "Nb": 3.63}, "method": "Learned potentials made this structure. NEP89 quenched the two films, and PET-MAD relaxed them, and then, with every mass set to 25 u, melted the middle of the stack at 5000 K, held it at 3200 K for 4.5 ps, cooled it to 1400 K in 9 ps and then to 100 K, and relaxed it. r²SCAN at 500 eV (PAW, Γ point, dipole correction) then relaxed it for up to 12 steps, towards 0.12 eV/Å. Atoms tagged 0 stayed where the potentials put them, and those tagged 2 moved as one body. The undoped stacks' and crystalline oxides' values were calculated beforehand in the DFT code, with the same PAW files. A threshold shift is the vacuum step of a blank, which is the same stack with a layer of HfO₂, less this stack's.", "check_against_measurements": "This method missed its check: for six elements, differences between mean shifts were 0.32 V off, where 0.25 was allowed and predicting no change gives 0.44. That supports a large change's direction, and not its size. The other quantities are unchecked. No measured shift was compared for Lu. No measured shift was compared for Nb.", "limits": "There is no silicon channel, gate metal or fixed charge, and the layer was put at the interface by hand. The potentials have no explicit long-range electrostatics. PET-MAD's energies favour large dipoles more than r²SCAN's do, so it probably exaggerates differences between layers. The slab's free faces can set its gap. The melt's height is fixed by an assumed volume for each oxide, which the added thickness mostly repeats.", "note": "This is one small glass. Its step scatters from glass to glass by 0.6 to 1.2 V, depending on the layer, so only the mean of many is a prediction. A state's shares are as the DFT code divides it among the atoms, and another division would give other shares.", "zero_of_the_shifts": "The blank only adds HfO₂ to HfO₂, which should shift nothing, yet its vacuum step lies 0.26 ± 0.05 V from that of the stack with no layer, for an unknown cause. So the zero of these shifts is unsure by about that much, and those from the blank were mostly more negative than the measured ones.", "threshold_shift_of_all_cells_V": {"mean": 0.104, "standard_error": 0.074, "cells": 128, "mean_from_the_stack_with_no_layer": 0.369}, "r2SCAN": {"vacuum_step_hafnia_less_silica_eV": 0.819, "slab_gap_eV": 2.814, "highest_filled_state_shares": {"Si": 0.0, "O": 0.95, "Hf": 0.01, "Nb": 0.02, "Lu": 0.02}, "lowest_empty_state_shares": {"Si": 0.14, "O": 0.6, "Hf": 0.0, "Nb": 0.0, "Lu": 0.26}, "threshold_shift_V": -2.066, "largest_force_left_eV_per_angstrom": 0.082, "dopants": {"Lu": {"effective_coordination_number": 4.11, "oxygen_bond_angstrom": 2.141, "share_of_its_oxygens_on_Si": 0.6, "share_of_its_oxygens_on_Hf": 0.2}, "Nb": {"effective_coordination_number": 4.49, "oxygen_bond_angstrom": 1.92, "share_of_its_oxygens_on_Si": 0.28, "share_of_its_oxygens_on_Hf": 0.56}}, "Si_O_Si_bridges": 42, "oxygens_on_one_Si": 12, "O_O_bonds": 0}, "structure_from_the_learned_potentials": {"cell_angstrom": [10.5, 10.5, 29.0], "elements": "Si O O O O O O Si O Si O O Si O Si Si O O O O O O O Si O Si Si Si O Si O O Si O Si O O O Si Si O O O O O O Si Si O O O O O O Si Si O O O O O Si Si O O O O Si O Si O Si Hf O O Hf O O Hf Hf Hf O O Hf O O Hf O O O O O O Hf Hf O O Hf O O O O O O O O Hf O O Hf O O Hf Hf O O Hf O O O O O O Hf O Hf O O O Hf O O O Hf Hf Hf Hf O O O O O Hf Hf O O Nb Lu O O O O O Lu Lu O Nb O O O O O Nb Nb O O Lu O", "tags": "111010101010111010011001010101100011111010010110000111001101001101000001211112221112221121212212111211121112221221221211222121111212212121212222111111111111111111111111", "positions_angstrom": [[7.198, 4.492, 11.699], [4.693, 0.419, 14.526], [8.385, 5.338, 12.433], [4.388, 4.452, 5.911], [3.386, 4.204, 11.067], [7.135, 4.186, 5.844], [8.855, 1.513, 10.931], [8.097, 5.47, 6.219], [2.851, 3.986, 16.639], [2.338, 1.19, 5.655], [6.667, 1.608, 9.587], [5.652, 2.505, 7.288], [5.539, 7.425, 9.469], [7.042, 6.744, 9.642], [1.595, 0.123, 15.35], [0.326, 8.301, 8.28], [8.364, 6.985, 16.462], [5.387, 7.601, 7.888], [7.51, 8.94, 6.822], [4.203, 7.493, 16.772], [8.395, 7.903, 13.411], [2.685, 3.723, 7.623], [7.8, 0.941, 7.412], [2.897, 2.675, 11.218], [9.202, 10.196, 5.266], [7.225, 1.514, 11.186], [0.176, 9.542, 5.598], [9.335, 6.679, 12.833], [9.549, 5.746, 5.518], [3.719, 0.629, 13.272], [10.117, 7.13, 11.47], [5.148, 8.707, 5.626], [6.307, 1.23, 8.06], [0.181, 9.492, 7.212], [5.486, 9.433, 11.735], [5.753, 5.196, 11.74], [9.503, 8.454, 9.265], [4.447, 6.338, 9.86], [7.306, 5.343, 8.924], [5.132, 10.328, 5.883], [6.562, 0.194, 11.8], [1.743, 5.409, 5.683], [5.978, 4.854, 8.124], [10.48, 6.491, 13.959], [0.517, 6.892, 7.49], [3.16, 2.03, 9.675], [4.171, 5.602, 11.294], [0.481, 6.482, 5.916], [0.49, 7.967, 5.13], [2.345, 2.781, 5.197], [3.814, 0.568, 5.337], [6.969, 2.896, 12.012], [1.33, 8.356, 9.578], [0.644, 1.373, 15.844], [2.765, 4.144, 6.053], [6.256, 7.944, 6.558], [7.834, 4.287, 10.073], [5.489, 8.854, 10.215], [8.501, 5.274, 7.794], [1.88, 6.652, 15.979], [6.557, 0.323, 5.22], [7.849, 10.387, 6.151], [6.855, 7.833, 13.967], [0.08, 9.733, 11.574], [1.267, 0.123, 5.025], [0.676, 2.591, 8.836], [5.297, 0.058, 7.508], [2.272, 2.344, 8.368], [1.971, 1.234, 7.238], [5.749, 4.013, 6.734], [7.004, 6.656, 5.939], [10.488, 8.475, 10.619], [9.96, 2.155, 23.539], [4.566, 0.346, 20.088], [7.128, 4.004, 20.272], [0.448, 5.622, 19.902], [9.846, 0.291, 19.722], [3.562, 3.904, 23.966], [2.12, 7.403, 22.444], [4.711, 5.652, 23.532], [3.097, 3.799, 18.678], [6.747, 6.276, 14.438], [1.856, 7.386, 20.338], [9.959, 5.654, 23.548], [5.96, 5.653, 21.947], [6.002, 0.402, 23.914], [0.492, 2.071, 19.816], [1.821, 3.841, 20.318], [8.811, 7.406, 23.975], [4.801, 9.745, 17.825], [8.814, 0.411, 23.974], [2.142, 9.083, 18.452], [8.812, 3.903, 23.97], [4.709, 9.15, 23.538], [0.578, 9.053, 19.777], [0.71, 9.148, 21.963], [9.638, 2.27, 18.05], [8.439, 3.879, 18.676], [10.029, 8.591, 17.957], [0.754, 3.906, 23.912], [7.099, 7.335, 20.231], [8.38, 0.644, 16.363], [9.826, 3.788, 20.124], [3.238, 9.151, 22.15], [7.055, 5.583, 18.175], [4.621, 7.538, 19.851], [3.1, 7.283, 18.575], [8.49, 2.156, 22.15], [0.754, 0.405, 23.912], [7.376, 7.405, 22.441], [1.834, 0.378, 20.286], [3.562, 7.403, 23.965], [9.961, 9.154, 23.55], [5.704, 5.632, 19.819], [8.489, 9.157, 22.163], [3.234, 5.653, 22.149], [8.275, 0.507, 18.486], [0.717, 2.154, 21.957], [4.601, 3.888, 20.18], [7.11, 0.423, 20.265], [0.708, 5.658, 21.961], [3.241, 2.152, 22.156], [6.003, 3.91, 23.913], [5.672, 2.145, 19.861], [3.563, 0.401, 23.969], [5.81, 9.23, 19.739], [3.529, 5.447, 14.283], [4.288, 5.503, 18.338], [9.313, 1.98, 14.002], [7.377, 0.406, 22.446], [9.824, 7.404, 20.158], [8.488, 5.656, 22.16], [6.002, 7.399, 23.908], [8.467, 7.367, 18.605], [7.374, 3.906, 22.441], [3.166, 0.456, 18.529], [4.709, 2.153, 23.545], [6.328, 8.764, 15.188], [5.963, 2.159, 21.962], [1.843, 2.081, 18.385], [0.753, 7.405, 23.922], [5.963, 9.149, 21.956], [2.124, 3.902, 22.44], [2.126, 0.402, 22.442], [2.839, 0.042, 16.382], [7.126, 2.198, 18.428], [4.557, 9.29, 15.817], [0.117, 1.082, 12.497], [0.691, 9.324, 15.084], [1.363, 2.439, 11.617], [8.373, 3.878, 16.251], [3.442, 8.576, 14.574], [3.843, 1.974, 12.352], [2.2, 7.042, 13.756], [9.242, 2.53, 9.156], [2.114, 0.594, 13.801], [9.373, 2.044, 15.831], [9.584, 5.581, 18.366], [5.508, 4.836, 16.159], [4.022, 9.959, 12.15], [5.966, 8.221, 12.668], [7.384, 9.171, 18.395], [3.564, 5.553, 16.062], [7.213, 5.438, 16.101], [1.84, 5.666, 18.492], [3.289, 6.66, 12.058], [10.472, 7.603, 16.03], [4.339, 2.171, 18.328]]}, "structure_after_r2SCAN": {"cell_angstrom": [10.5, 10.5, 29.0], "elements": "Si O O O O O O Si O Si O O Si O Si Si O O O O O O O Si O Si Si Si O Si O O Si O Si O O O Si Si O O O O O O Si Si O O O O O O Si Si O O O O O Si Si O O O O Si O Si O Si Hf O O Hf O O Hf Hf Hf O O Hf O O Hf O O O O O O Hf Hf O O Hf O O O O O O O O Hf O O Hf O O Hf Hf O O Hf O O O O O O Hf O Hf O O O Hf O O O Hf Hf Hf Hf O O O O O Hf Hf O O Nb Lu O O O O O Lu Lu O Nb O O O O O Nb Nb O O Lu O", "tags": "111010101010111010011001010101100011111010010110000111001101001101000001211112221112221121212212111211121112221221221211222121111212212121212222111111111111111111111111", "positions_angstrom": [[7.147, 4.32, 11.625], [4.63, 0.054, 14.502], [8.392, 5.121, 12.276], [4.388, 4.452, 5.911], [3.388, 4.049, 11.049], [7.135, 4.186, 5.844], [8.872, 1.412, 10.886], [8.097, 5.47, 6.219], [2.629, 3.332, 16.287], [2.338, 1.19, 5.655], [6.634, 1.506, 9.601], [5.652, 2.505, 7.288], [5.544, 7.346, 9.459], [7.053, 6.678, 9.651], [1.495, -0.51, 15.042], [0.326, 8.301, 8.28], [8.197, 6.361, 16.228], [5.387, 7.601, 7.888], [7.51, 8.94, 6.822], [4.147, 6.934, 16.483], [8.43, 7.548, 13.483], [2.685, 3.723, 7.623], [7.8, 0.941, 7.412], [2.876, 2.526, 11.246], [9.202, 10.196, 5.266], [7.258, 1.367, 11.176], [0.176, 9.542, 5.598], [9.338, 6.398, 12.755], [9.549, 5.746, 5.518], [3.726, 0.342, 13.22], [10.142, 7.013, 11.458], [5.148, 8.707, 5.626], [6.307, 1.23, 8.06], [0.181, 9.492, 7.212], [5.598, 9.267, 11.704], [5.734, 5.051, 11.634], [9.478, 8.385, 9.244], [4.447, 6.246, 9.811], [7.315, 5.294, 8.92], [5.132, 10.328, 5.883], [6.669, 0.027, 11.802], [1.743, 5.409, 5.683], [5.978, 4.854, 8.124], [10.438, 5.975, 13.839], [0.517, 6.892, 7.49], [3.127, 1.937, 9.667], [4.151, 5.466, 11.228], [0.481, 6.482, 5.916], [0.49, 7.967, 5.13], [2.345, 2.781, 5.197], [3.814, 0.568, 5.337], [6.922, 2.749, 11.964], [1.299, 8.355, 9.594], [0.336, 0.624, 15.319], [2.765, 4.144, 6.053], [6.256, 7.944, 6.558], [7.793, 4.156, 10.0], [5.568, 8.782, 10.159], [8.501, 5.274, 7.794], [1.81, 6.186, 16.004], [6.557, 0.323, 5.22], [7.849, 10.387, 6.151], [6.839, 7.452, 13.888], [-0.06, 9.641, 11.578], [1.267, 0.123, 5.025], [0.686, 2.619, 8.806], [5.297, 0.058, 7.508], [2.272, 2.344, 8.368], [1.971, 1.234, 7.238], [5.749, 4.013, 6.734], [7.004, 6.656, 5.939], [10.44, 8.394, 10.62], [9.647, 1.462, 23.252], [4.26, -0.306, 19.867], [6.807, 3.345, 19.957], [0.154, 4.937, 19.631], [9.55, -0.355, 19.439], [3.25, 3.211, 23.679], [1.807, 6.71, 22.157], [4.398, 4.959, 23.245], [2.8, 3.134, 18.373], [6.608, 5.871, 14.205], [1.562, 6.696, 20.003], [9.646, 4.961, 23.261], [5.647, 4.96, 21.66], [5.689, -0.291, 23.626], [0.203, 1.409, 19.54], [1.52, 3.143, 20.031], [8.498, 6.712, 23.687], [4.575, 9.18, 17.635], [8.501, -0.282, 23.687], [1.858, 8.431, 18.152], [8.499, 3.21, 23.682], [4.396, 8.457, 23.251], [0.31, 8.392, 19.511], [0.397, 8.455, 21.675], [9.387, 1.627, 17.701], [8.132, 3.212, 18.391], [9.725, 8.018, 17.715], [0.44, 3.213, 23.625], [6.788, 6.634, 19.956], [8.104, -0.002, 16.056], [9.508, 3.085, 19.835], [2.925, 8.458, 21.863], [6.746, 4.946, 17.851], [4.308, 6.87, 19.466], [2.754, 6.6, 18.153], [8.177, 1.463, 21.863], [0.441, -0.289, 23.625], [7.063, 6.712, 22.154], [1.53, -0.298, 20.003], [3.249, 6.709, 23.678], [9.648, 8.461, 23.262], [5.372, 4.991, 19.515], [8.176, 8.464, 21.876], [2.921, 4.96, 21.862], [7.99, -0.208, 18.202], [0.404, 1.46, 21.67], [4.286, 3.248, 19.861], [6.816, -0.255, 19.972], [0.395, 4.964, 21.673], [2.928, 1.458, 21.868], [5.69, 3.216, 23.626], [5.388, 1.481, 19.576], [3.25, -0.292, 23.682], [5.496, 8.558, 19.491], [3.094, 4.896, 13.982], [3.994, 4.84, 17.963], [8.995, 1.699, 13.804], [7.064, -0.287, 22.159], [9.53, 6.752, 19.889], [8.175, 4.963, 21.872], [5.689, 6.706, 23.621], [8.183, 6.715, 18.373], [7.06, 3.213, 22.153], [2.876, -0.189, 18.302], [4.396, 1.46, 23.258], [6.29, 8.344, 15.111], [5.65, 1.466, 21.675], [1.548, 1.418, 18.088], [0.44, 6.712, 23.635], [5.65, 8.456, 21.668], [1.812, 3.209, 22.153], [1.813, -0.291, 22.154], [2.64, -0.545, 16.167], [6.87, 1.503, 18.152], [4.481, 8.759, 15.682], [0.111, 0.943, 12.594], [0.758, 8.585, 14.73], [1.333, 2.315, 11.63], [8.092, 3.273, 16.018], [3.45, 8.154, 14.326], [3.787, 1.757, 12.369], [2.067, 6.748, 13.626], [9.264, 2.489, 9.185], [2.098, 0.126, 13.598], [9.092, 1.429, 15.623], [9.274, 4.921, 18.128], [5.295, 4.251, 15.724], [4.123, 9.772, 12.046], [6.1, 7.994, 12.543], [7.083, 8.481, 18.14], [3.403, 4.874, 15.744], [7.013, 4.864, 15.838], [1.532, 4.928, 18.224], [3.305, 6.548, 11.992], [10.314, 7.032, 15.867], [4.059, 1.505, 18.053]]}, "run_times": ["melt and quench of 2 cells with the learned potential PET-MAD, 64 runs (168 atoms): 2,389 to 7,216 s each on 4 vCPUs (AMD EPYC, Intel Xeon).", "r²SCAN relaxation, 128 runs (168 atoms): 129 to 948 s each on 16 vCPUs (AMD EPYC, Intel Xeon).", "HSE06 single point, 4 runs (168 atoms): 418 to 875 s each on 16 vCPUs (AMD EPYC, Intel Xeon)."]}